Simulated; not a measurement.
{"formula": "ZrTiCoPd", "space_group": "P4mm", "property": "plasma frequency and Fermi velocity", "method": {"name": "r²SCAN", "program": "The DFT code and BoltzTraP2 26.3.1", "known_error": "In our tests on 28 metals, its plasma frequencies missed the measured ones by 13% in the median and were mostly too high, most of all in the magnets Fe and FeSn, at 1.7 and 2.6 times the measured."}, "notes": ["BoltzTraP2 interpolated the bands from 300 irreducible k-points. The sums over the Fermi surface are at 300 K, without spin–orbit coupling. The plasma frequency is Drude's, unscreened. All electrons are taken to have one mean free path λ, which isn't calculated. Correlations that make electrons heavier are left out.", "These are the figures of the magnetic order that is given, and can change much with that order.", "The remaining notes are on the crystal's structure and ground state.", "r²SCAN puts the magnetic metals Cr, Fe and Co too low in energy beside many of their compounds, so one that has been made can seem unstable, most of all where that element is among its competing phases.", "r²SCAN can give a metal moments that are too large, or that the real one lacks, and can choose the wrong order."], "structure": {"cell": {"a": 3.007, "c": 6.99}, "sites": [["Zr", "1a", 0, 0, 0], ["Ti", "1a", 0, 0, 0.4611], ["Co", "1b", 0.5, 0.5, 0.2652], ["Pd", "1b", 0.5, 0.5, 0.693]], "relaxed_in": "r²SCAN", "starting_structure": "a calculated one from the Alexandria database"}, "values": {"plasma_frequency_eV": 3.89, "rms_fermi_velocity_1e5_m_per_s": 4.03, "resistivity_times_mean_free_path_1e-16_ohm_m2": 14.6, "lowest_plasma_frequency_eV": 2.47, "highest_plasma_frequency_eV": 4.43, "resistivity_times_mean_free_path_along_best_axis_1e-16_ohm_m2": 11.5, "resistivity_times_mean_free_path_along_worst_axis_1e-16_ohm_m2": 31.0, "spin_polarisation_of_current_percent": 29}, "ground_state": {"method": "r²SCAN", "program": "dft", "energy_above_hull_meV_per_atom": 87, "magnetic_order": "ferromagnetic"}, "notes_on_the_results": {"notes": ["The plasma frequency is 4.43 eV in the ab plane and 2.47 along c, with a root mean square of 3.89.", "The resistivity times λ is 11.5 × 10⁻¹⁶ Ω m² in the ab plane and 31.0 along c, with a harmonic mean of 14.6.", "The mean plasma frequency is 3.12 eV for the majority spin and 2.32 eV for the minority spin, which add in squares. In these sums the two spins have 0.36 and 0.20 states per eV and atom, with root-mean-square velocities of 4.03 and 4.05 × 10⁵ m/s. With one relaxation time, the current's spin polarisation is 29%, in favour of the majority spin."]}, "run_times": {"this_property": ["r²SCAN single point with band energies, 3 runs (4 atoms, 3,468 k-points, spin-polarised): from 18 s (bands at 320 k-points) to 23 s (bands at 300 k-points) on 16 vCPUs (AMD EPYC), summing to 60 s.", "BoltzTraP2, band interpolation and Boltzmann transport, 2 runs (4 atoms, 8 bands): 6 s (126 irreducible k-points) and 7 s (300 irreducible k-points) on 4 vCPUs (AMD EPYC).", "Together these used 17 vCPU-minutes."]}}